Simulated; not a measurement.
{"formula": "Ta2NiS5", "space_group": "Cmcm", "property": "relaxed structure and ground state", "method": {"name": "r²SCANh", "program": "dft", "in_general": "The crystal is relaxed with density functional theory in a plane-wave PAW code, using r²SCANh, a hybrid of r²SCAN with a tenth of exact exchange, with spin. DFT starts from a learned potential's guess (PET-MAD or PET-OMat) where that lies near the starting structure, and from the starting structure too where the guess goes far. A few collinear magnetic orders are tried wherever a moment survives, and the relaxation keeps the starting symmetry unless such an order lowers it. All this is at 0 K, for perfectly ordered crystals, without zero-point energy, spin–orbit coupling, a Hubbard U or long-range dispersion forces. Here r²SCAN relaxes each crystal first and searches its magnetic orders. r²SCANh then relaxes it again on a coarser k-mesh, and its energy is corrected to the usual mesh by the change that r²SCAN shows between the two. That leaves an error of about 2 meV per atom in an insulator, and up to 20 in a metal. Where both functionals give a crystal no moments and a gap of over 0.15 eV, and r²SCAN shows that the coarser mesh displaces its structure, that is corrected in the same way.", "caveats": ["Elemental Ni's magnetic order and energy are in doubt, since its d orbitals have several states. In our tests in HSE06, a ferromagnet of lower symmetry lay 0.05 eV per atom below the cubic one that was compared."]}, "notes": ["Elemental Ni's magnetic order and energy are in doubt, since its d orbitals have several states. In our tests in HSE06, a ferromagnet of lower symmetry lay 0.05 eV per atom below the cubic one that was compared."], "structure": {"cell": {"a": 3.43, "b": 12.781, "c": 15.144}, "sites": [["Ni", "4c", 0, 0.2001, 0.25], ["Ta", "8f", 0, 0.2773, 0.61], ["S", "4c", 0, 0.8142, 0.25], ["S", "8f", 0, 0.093, 0.1358], ["S", "8f", 0, 0.3451, 0.0498]], "relaxed_in": "r²SCANh", "starting_structure": "a calculated one from the Materials Project", "before_relaxation": {"space_group": "Cmcm", "cell": {"a": 3.43, "b": 12.67, "c": 15.162}, "sites": [["Ni", "4c", 0, 0.1992, 0.25], ["Ta", "8f", 0, 0.2782, 0.609], ["S", "4c", 0, 0.8138, 0.25], ["S", "8f", 0, 0.0904, 0.1361], ["S", "8f", 0, 0.3467, 0.0501]]}}, "values": {"volume_Å3_per_atom": 20.75, "density_g_per_cm3": 5.81, "formation_energy_eV_per_atom": -1.097, "band_gap_eV": 0.57, "least_direct_gap_eV": 0.57, "magnetic_order": "none"}, "notes_on_the_results": {"notes": ["Relaxed Ta₂NiS₅: space group Cmcm, 16 atoms in the primitive cell, 20.75 Å³ per atom, 5.81 g/cm³", "Neighbours: Ni has 4 S (2 at 2.21 and 2 at 2.25 Å) and 4 Ta at 2.74 Å [NiS₄ tetrahedron, angles 99 to 114°]. Ta has 6 S (3 at 2.42, 2 at 2.49 and 1 at 2.57 Å) and 2 Ni at 2.74 Å [TaS₆ octahedron, angles 82 to 101°]. S1 has 2 Ni at 2.25 Å and 2 Ta at 2.42 Å. S2 has 1 Ni at 2.21 Å and 2 Ta at 2.42 Å. S3 has 3 Ta (2 at 2.49 and 1 at 2.57 Å). The shortest Ni–Ni distance is 3.43 Å and Ta–Ta 3.43 Å.", "The strongest bonds, judged by their lengths, form layers, and the shortest contact between those is S–S at 3.83 Å.", "Formation energy: −1.097 eV per atom, from ferromagnetic fcc Ni (space group Fm-3m), bcc Ta (space group Im-3m) and orthorhombic S₈ (space group Fddd).", "Magnetism: no moments. No lower state with moments came from a search in r²SCAN, or from a start with high spins in r²SCANh.", "r²SCAN had relaxed the crystal to 20.74 Å³ per atom.", "Band gap (r²SCANh): 0.57 eV, direct, at Γ. On this structure r²SCAN's gap is 0.08 eV, and direct."]}, "run_times": {"this_calculation": ["r²SCAN single point, 4 runs (16 atoms): from 7 s (40 k-points) to 17 s (180 k-points, light settings) on 4 vCPUs (AMD EPYC), summing to 56 s.", "r²SCAN single point, 8 runs: from 7 s (16 atoms, 120 k-points, spin-polarised, light settings) to 39 s (32 atoms, 60 k-points, spin-polarised, light settings) on 16 vCPUs, summing to 2.8 min.", "r²SCAN relaxation, 2 runs (16 atoms): 19 s (324 k-points, 2 steps) and 23 s (225 k-points, 9 steps) on 16 vCPUs (AMD EPYC).", "r²SCANh single point, 3 runs (16 atoms): from 27 s (54 k-points) to 47 s (40 k-points, spin-polarised) on 16 vCPUs, summing to 1.8 min.", "r²SCANh single point, 3 runs (16 atoms): from 83 s (40 k-points) to 4.2 min (40 k-points, spin-polarised) on 16 vCPUs, summing to 7.9 min.", "PBEsol+U single point (16 atoms, 12 k-points, spin-polarised): 11 s on 4 vCPUs (AMD EPYC).", "r²SCANh relaxation (16 atoms, 40 k-points, 6 steps): 98 s on 16 vCPUs (Intel Xeon).", "r²SCAN single point with band energies, 4 runs (16 atoms, 160 k-points): from 7 s (bands at 32 k-points) to 20 s (bands at 153 k-points) on 16 vCPUs, summing to 45 s.", "r²SCAN single point with band energies (16 atoms, 160 k-points, bands at 6 k-points): 13 s on 4 vCPUs (AMD EPYC).", "r²SCANh single point with band energies, 2 runs (16 atoms, 54 k-points): 37 s (bands at 3 k-points) and 50 s (bands at 4 k-points) on 16 vCPUs.", "Together these used 4.6 vCPU-hours."]}}